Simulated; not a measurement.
{"formula": "Nb", "space_group": "Im-3m", "property": "dilute substitutional solute", "of": {"solute": "Cu"}, "method": {"name": "r²SCAN supercell, relaxed in a fixed cell and corrected for its strain", "program": "dft", "known_error": "In pure non-magnetic metals, plain r²SCAN missed 22 measured heats of solution by 0.13 eV on average and up to 0.5, 32 changes of volume by 0.6 Å³ and up to 3.8, with transition metals' the worst, and 18 bindings with a vacancy by 0.07 eV and up to 0.2, and all three heats at saturation were 0.3 to 0.7 eV too high."}, "notes": ["One atom of Cu took the place of one of Nb in a supercell of 54 atoms that repeats every 9.9 Å, and the atoms were relaxed in the fixed cell.", "No site between the atoms was calculated. Each relaxation kept its starting symmetry, so a lower form with less would have been missed. Zero-point motion and the entropy of vibrations are left out."], "values": {"replaces": "Nb", "heat_of_solution_from_its_element_eV": 0.47, "heat_of_solution_at_saturation_eV": 0.5, "change_of_volume_Å3_per_solute_atom": -5.9, "strongest_binding_with_a_neighbouring_vacancy_eV": 0.43}, "structure": {"cell": {"a": 3.302}, "sites": [["Nb", "2a", 0, 0, 0]], "relaxed_in": "r²SCAN", "starting_structure": "a measured one from the Crystallography Open Database"}, "ground_state": {"method": "r²SCAN", "program": "dft", "energy_above_hull_meV_per_atom": 0, "magnetic_order": "none"}, "notes_on_the_results": {"notes": ["Its heat of solution is 0.47 eV, counted from fcc Cu (space group Fm-3m). At saturation the heat is 0.50 eV, with a chemical potential, counted from the element at 0 K, of −0.03 eV for Cu, in equilibrium with solid NbCu₂ (structure by analogy). The higher that is, the less dissolves.", "Relaxing moves the nearest atoms: 14 Nb by 0.02 Å inwards on average. By the cell's stress and the host's bulk modulus, each atom of Cu would shrink the crystal by 5.9 Å³, or 33% of a mean atom's volume. For the fixed cell's strain, 0.01 eV has been taken off its energy there. The Cu has next to no moment.", "Its binding energy with a vacancy of Nb at 3.30 Å is 0.43 eV, so they attract. There the Cu moves 0.07 Å away from the empty site. With other neighbours it is 0.21 eV for Nb at 2.86 Å. Each is counted from the solute and the vacancy in cells of their own, with every cell corrected for its strain."]}, "run_times": {"this_property": ["Choice of a supercell: 4 s on 16 vCPUs (AMD EPYC).", "r²SCAN single point, 3 runs (1 atom, 6,912 k-points): 3 to 5 s each on 4 vCPUs (AMD EPYC), summing to 12 s.", "r²SCAN single point, 8 runs: from 23 s (53 atoms, 3×3×3 k-mesh, spin-polarised) to 96 s (53 atoms, 128 k-points) on 16 vCPUs (AMD EPYC), summing to 6.8 min.", "r²SCAN relaxation in a fixed cell, 8 runs (3×3×3 k-mesh): from 14 s (54 atoms, 4 steps) to 75 s (53 atoms, 7 steps) on 16 vCPUs (AMD EPYC), summing to 5.1 min.", "Together these used 3.2 vCPU-hours.", "Its runs, timed or not, include those on the perfect crystal, but not any shared ones behind its elements' energies and its competing phases."]}}